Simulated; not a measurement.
{"fragment": "HBr", "formula": "HBr", "face": "Mo(110)", "about": "Part of a network of reactions for the thermal atomic layer deposition of Mo on itself. The slab was cut from the crystal at rev-vdW-DF2's lattice (a = 3.149 Å), and is 6.7 Å thick, with its lowest 50% of atoms held. In rev-vdW-DF2's tests of this slab with Cl, CO and an adatom, a finer k-mesh than the energies' moved an energy of adsorption by up to 0.03 eV (1.5%), a wider cell (where the site was the same) by 0.02 eV (0.8%), and more held layers by 0.02 eV (0.9%), where the percentages are of those energies' mean size. ", "method": "Plane-wave PAW DFT. rev-vdW-DF2 made the structures and vibrations, from starts that learned potentials proposed, and r²SCAN+rVV10, optB88-vdW and RPBE are single points on those structures. optB88-vdW is close kin to rev-vdW-DF2, so their agreement shows little, and RPBE has no dispersion, so it binds large fragments too weakly. A star marks what is adsorbed. Each fragment is alone in its cell on a clean face, where a film that grows is crowded and rough. Energies are electronic, with no zero-point energy unless they say so. The slab is Mo64, with its lowest 32 atoms held, in a cell of 1.12 nm² by 25 Å, with a dipole correction. Its k-mesh is 2×2 shifted for structures and 3×3 for energies, which are extrapolated from a Gaussian smearing of 0.2 eV. Each energy had a search for lower electronic states. rev-vdW-DF2's also tested for a magnet, and the other methods have spin only where it found one. Free molecules and solids were relaxed in rev-vdW-DF2 too, in cells and meshes of their own, and each method has one cutoff for them and the slab. Atoms count as bonded within 1.22 times the sum of their covalent radii plus 0.1 Å, and hollows of different stacking aren't told apart. Wavenumbers are with the slab held still, so by the reduced mass the stretch of a bond to one of its atoms is too low, by up to about half where that atom is much the lighter.", "search": "The learned potential PET-MAD relaxed 32 starts, which were made by docking it at random sites. It then tried 16 changes to the lowest. Another learned potential relaxed 48 more starts. DFT relaxed 5 of the proposed structures.", "known_errors": ["Against 9 binding energies of H, O and small molecules on Ru, Rh and Ir, derived from measurements, the mean absolute error was 0.33 eV (29% of the mean size) in rev-vdW-DF2, 0.49 (43%) in r²SCAN+rVV10, 0.33 (29%) in optB88-vdW and 0.29 (25%) in RPBE. In rev-vdW-DF2, all of them were too strong. RPBE's error is mostly that of NH₃ and two alkanes, which it binds too weakly or not at all. In rev-vdW-DF2, 7 differences between them of over 0.2 eV (0.61 on average) were 25% off, and 100% had the right sign. So rev-vdW-DF2 missed our pass mark (0.2 eV and 25%, with differences under 50% off and 85% right in sign). Trends between faces are barely tested. No measured case had a halogen, a precursor or a large ligand, or was on Mo or a compound.", "A random 75 early fragments were searched again, about three times as hard and from another seed. In rev-vdW-DF2 that found a state over 0.1 eV lower (3% of a mean formation energy) in 6 of them, by at most 0.8 eV. The larger ones among them had had about 50 to 65 starts on PET-MAD, where later ones have 112."], "first_starts_that_became_something_else_on_PET-MAD": {"Br* + H*": 31}, "adsorption_energy_eV": {"reaction": "HBr(g) → HBr*", "rev-vdW-DF2": -0.52, "r²SCAN+rVV10": -0.58, "optB88-vdW": -0.5, "RPBE": 0.05, "range": "0.63 eV, 153% of their mean size (0.08 eV without RPBE)", "signs": "differ, but only by RPBE's"}, "desorption": {"about": "Whole, by detailed balance with an ideal gas, assuming that every collision sticks with no barrier, on 15 sites a nm². It may react sooner. The adsorbate's atoms vibrate harmonically on a rigid slab, with imaginary modes and those under 50 cm⁻¹ raised to that, which understates the entropy of what is loosely bound.", "°C": [200, 300, 400], "rev-vdW-DF2_zero_point_change_on_adsorbing_eV": 0.01, "free_energy_of_adsorption_at_10_Pa_eV": {"rev-vdW-DF2": [0.53, 0.75, 0.96], "r²SCAN+rVV10": [0.47, 0.68, 0.9], "optB88-vdW": [0.55, 0.76, 0.98]}, "log10_rate_constant_per_s": {"rev-vdW-DF2": [9.6, 10.5, 11.1], "r²SCAN+rVV10": [9.0, 9.9, 10.6], "optB88-vdW": [9.8, 10.6, 11.2], "range": [0.8, 0.7, 0.6]}, "unbound_at_this_structure_or_too_weakly_bound_for_a_rate_in": ["RPBE"]}, "in_rev-vdW-DF2": {"bonded": "Br to 2 Mo", "bonds_to_the_slab_Å": {"Br1–Mo(s)": [2.72, 2.75]}, "own_bonds_Å": {"Br1–H2": 1.51}, "bader_charge_e": -0.1, "bader_charges_e": {"Br1": -0.18, "H2": 0.08}, "work_function_eV": {"clean": 4.84, "with_it": 4.4}, "d_band_centre_of_the_bonded_atoms_when_clean_eV": -0.21, "largest_move_of_a_slab_atom_Å": 0.07, "wavenumbers_cm-1": "42 66 104 332 401 1809", "poses_and_their_eV_above_it_on_the_structures_mesh": [["Br to 2 Mo", 0.0], ["Br to 1 Mo", 0.08]], "structure_Å": "Br1 0.00 0.00 2.39; H2 -1.31 -0.42 3.01; Mo(s) 0.34 -1.34 0.04; Mo(s) -0.67 1.28 0.04"}, "run_times": ["a search for a fragment's poses with the learned potential PET-MAD (66 atoms): 82 s on 16 vCPUs (AMD EPYC).", "relaxations with a learned potential, and not DFT (66 atoms): 7 s on one shared H100.", "rev-vdW-DF2 relaxation of a slab, 6 runs (64 to 66 atoms): 29 to 196 s each on 16 vCPUs (AMD EPYC).", "rev-vdW-DF2 single point on a slab, with a search for lower electronic states, 4 runs (64 to 66 atoms): 20 to 314 s each on 16 vCPUs (AMD EPYC).", "r²SCAN+rVV10 single point on a slab, with a search for lower electronic states, 2 runs (64 to 66 atoms): 166 to 167 s each on 16 vCPUs (AMD EPYC).", "optB88-vdW single point on a slab, with a search for lower electronic states, 2 runs (64 to 66 atoms): 39 to 41 s each on 16 vCPUs (AMD EPYC).", "RPBE single point on a slab, with a search for lower electronic states, 2 runs (64 to 66 atoms): 45 to 47 s each on 16 vCPUs (AMD EPYC).", "rev-vdW-DF2 force constants of an adsorbate by finite differences in the DFT code (66 atoms): 193 s on 16 vCPUs (AMD EPYC)."]}